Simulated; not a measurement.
{"formula": "Mg3IrO6", "space_group": "R-3", "property": "vacancy", "of": {"defect": "O vacancy", "site": ["O", "18f", 0.024, 0.2005, 0.3991], "charge": 0}, "method": {"name": "r²SCAN supercell, relaxed in a fixed cell", "program": "dft", "known_error": "In 25 pure metals the vacancy's energy was 0.3 eV from the measured one on average and up to 1.1 eV off, and O's in twelve oxides 0.8 eV and up to 1.9; no alloy or metallic compound was checked, and of magnetic compounds only two oxides, whose O vacancies were 0.3 and 0.9 eV too high."}, "notes": ["It is in a ferrimagnetic supercell of 80 atoms that repeats every 10.2 Å.", "This functional tends to spread electrons that may really be localised, with a distortion and a deep level, and no starting structure was made to localise a single one.", "Only the neutral defect was calculated, though in a crystal with a gap a charged one may cost less.", "An element's sites are numbered in the order in which the structure lists them.", "The values leave out spin–orbit coupling.", "The remaining notes are on the crystal's structure and ground state.", "With spin–orbit coupling a gap in r²SCAN is usually too narrow, so it needn't be nearer the real one than the gap without.", "The magnetic orders were compared without spin–orbit coupling, which is strong on Ir, and can change which is lowest.", "r²SCAN can choose the wrong magnetic order, or give one to a crystal that really has none."], "caution": "Some of these results are doubtful; see the notes after them.", "values": {"formation_energy_with_its_atom_put_in_its_element_eV": 2.84, "the_same_with_no_atom_moved_eV": 3.99, "element_as": "O₂ molecules", "change_of_net_moment_muB": 0.0}, "structure": {"cell": {"a": 8.581, "c": 10.18}, "sites": [["Mg", "18f", 0.0423, 0.2676, 0.2072], ["Ir", "3a", 0, 0, 0], ["Ir", "3b", 0, 0, 0.5], ["O", "18f", 0.0239, 0.1867, 0.8837], ["O", "18f", 0.024, 0.2005, 0.3991]], "relaxed_in": "r²SCAN", "starting_structure": "a calculated one from the Alexandria database"}, "ground_state": {"method": "r²SCAN", "program": "dft", "energy_above_hull_meV_per_atom": 27, "magnetic_order": "ferrimagnetic"}, "notes_on_the_results": {"notes": ["Of the sites that DFT relaxed, the cheapest is O2.", "Relaxing moves the nearest atoms: 1 Ir by 0.16 Å outwards; 3 Mg by 0.19 to 0.31 Å outwards.", "The crystal's gap in r²SCAN is 0.79 eV, and the vacancy leaves 2.0 electrons in the conduction band or near it. Further filled levels lie up to about 0.1 eV above the valence band. Electrons or holes crowd the band of so small a cell, and an estimate of that, 0.02 eV, has been taken off the energy. Even so, the vacancy's energy can lie 0.5 eV from a lone one's.", "A learned potential (PET-OMat) gave DFT its first guesses, and found no other low minimum by pushing the atoms around this vacancy. Also relaxed: O1, 0.14 eV higher (its largest move is Mg's 0.28 Å and its highest filled level lies about 0.8 eV above the valence band); O2 from the undistorted crystal, 0.21 eV higher (its largest move is Mg's 0.27 Å and its highest filled level lies about 0.8 eV above the valence band).", "The crystal lies above a mixture that has elemental O, so O's chemical potential in it may be above the element's, which would raise the energy by as much.", "The remaining notes are on the crystal's structure and ground state.", "Its opposed Ir moments are equal, as in an antiferromagnet, and it counts as ferrimagnetic only because no symmetry relates their sites.", "Without a U, the gap in r²SCAN of a compound with moments on an open d shell can be several times too narrow."]}, "run_times": {"this_property": ["The learned potential PET-OMat, relaxations of a supercell with a vacancy (79 atoms, 2 defect positions): 63 s on 16 vCPUs (Intel Xeon).", "r²SCAN relaxation in a fixed cell, 4 runs (3×3×3 k-mesh, spin-polarised): from 3.4 min (79 atoms, 7 steps) to 9.4 min (79 atoms, 14 steps) on 16 vCPUs, summing to 26 min.", "r²SCAN single point, 7 runs (79 atoms, spin-polarised): from 92 s to 4.7 min (both of those: 3×3×3 k-mesh) on 16 vCPUs, summing to 18 min.", "r²SCAN single point, 2 runs (20 atoms, spin-polarised): 10 s (108 k-points) and 21 s (6×6×6 k-mesh) on 4 vCPUs (AMD EPYC 9R45).", "r²SCAN single point (79 atoms, 54 k-points, spin-polarised): 9 s on one H100 GPU.", "Together these used 12 vCPU-hours and 9 s of an H100.", "Its runs, timed or not, include those on the perfect crystal, but not any shared ones behind its element's energy."]}}